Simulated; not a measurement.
{"material": "amorphous Sr₀.₇Sc₀.₃O₁.₁₅ on 4H-SiC", "family": "amorphous insulators on GaN and silicon carbide", "design": {"channel": "4H-SiC", "host": "Sr", "guest": "Sc", "share": 0.3, "nitrogen": 0}, "what": "one cell of amorphous Sr₀.₇Sc₀.₃O₁.₁₅", "formula": "Sc14Sr33O54", "method": "Quenched from the melt with the learned potential PET-MAD, which also gave the vibrations, and relaxed with its cell in r²SCAN (our DFT code). The gap with vibrations is from one snapshot, so its difference from the gap at rest is noisy. A gap is at Γ. It passes over one filled level for every 20 anions, and up to as many empty ones that are spread over fewer than ten atoms. Our DFT code is version 0.2.0, and VASP is version 6.6.1, in our patched build r10. PET-MAD gives forces in two ways, as the gradient of its energy and by a quicker direct prediction, which needn't agree with it. This cell was quenched with the gradient, and the glasses in the method's own check against measurements with the direct forces. The optical permittivity is from r²SCAN in VASP.", "check_against_measurements": {"summary": "Barriers for holes were compared with 18 photoemission values from three groups, mostly of simple oxides on GaN. A change of insulator within one group's values was 0.63 eV off, against 1.03 eV for predicting no change, but among the metal oxides alone it was hardly better than predicting no change. Barriers for electrons failed the same check (1.6 eV off, no better than no change), and oxynitrides, the interface's own dipole and the other properties are unchecked.", "properties": {"barrier for holes": {"bar": "missed, with an error in a change of 0.63 eV, where 0.5 was allowed and predicting no change gives 1.03", "least_change_taken_as_resolved": "0.65 eV"}}, "failed": {"barrier for electrons": "an error in a change of 1.63 eV, against a bar of 0.50 and 1.60 for predicting no change"}}, "known_limit": "Against 12 measured cases on GaN and SiC, ten of this method's conduction edges were within about 0.8 eV, as often high as low. MgO's was about 3 eV too low, and that of an oxide of Al and Ti 1.5 eV too high. So a change in the barrier for electrons between insulators was no better than predicting none.", "caveats": ["By our own rule, a cell is partly crystallised if its cations' strongest Bragg peak is over half a perfect crystal's. Glassy ones have 0.15 to 0.4 of it, and some lie between.", "The hybrid's gaps of these glasses can miss those of real films by about 2 eV either way. Silica's is 9.9 eV against a measured 8.9 (Afanas'ev and Stesmans, 2000), and MgO's barriers on GaN are 2.3 eV for holes and 0.1 for electrons, against a measured 1.2 and 2.8 (Supardan and colleagues, 2019)."], "quench_ps": 13.8, "partly_crystallised": false, "density_g_cm3": 3.897, "optical_permittivity_zz": 3.227, "gap_ev": {"r2scan": 3.078, "hse06": 4.033, "dielectric_dependent_pbe0": 5.265, "dielectric_dependent_pbe0_with_vibrations": 4.905}, "cations": {"Sc": {"anions_around": 4.357, "median_bond_angstrom": 2.006}, "Sr": {"anions_around": 5.333, "median_bond_angstrom": 2.507}}, "largest_force_left_ev_angstrom": 0.046, "structure_from_learned_potential": {"lattice_angstrom": [[12.401, 0.0, 0.0], [0.0, 12.401, 0.0], [0.0, 0.0, 12.401]], "sites_fractional": [["O", 0.4978, 0.7712, 0.8056], ["Sc", 0.631, 0.3438, 0.236], ["Sr", 0.7, 0.4153, 0.9301], ["Sc", 0.9563, 0.7366, 0.1065], ["Sr", 0.27, 0.0597, 0.2693], ["O", 0.1034, 0.6546, 0.4356], ["Sr", 0.8868, 0.4994, 0.155], ["Sc", 0.2567, 0.6998, 0.0659], ["Sc", 0.8182, 0.1218, 0.3315], ["Sr", 0.6219, 0.6195, 0.2018], ["O", 0.2314, 0.5169, 0.7303], ["O", 0.4294, 0.9721, 0.4127], ["Sr", 0.4819, 0.0874, 0.583], ["Sr", 0.8247, 0.2115, 0.0711], ["O", 0.2064, 0.0712, 0.849], ["O", 0.5631, 0.7703, 0.3181], ["O", 0.0725, 0.1336, 0.6503], ["O", 0.4874, 0.2803, 0.2096], ["Sr", 0.0566, 0.8286, 0.3618], ["O", 0.9368, 0.8549, 0.2219], ["Sr", 0.5618, 0.0837, 0.3159], ["Sc", 0.1622, 0.3868, 0.6739], ["O", 0.5926, 0.9294, 0.6234], ["O", 0.7995, 0.6825, 0.1551], ["O", 0.752, 0.7917, 0.7748], ["Sr", 0.7095, 0.2735, 0.5632], ["O", 0.2805, 0.2732, 0.695], ["Sr", 0.6258, 0.6169, 0.7608], ["O", 0.9506, 0.1325, 0.2458], ["Sr", 0.4425, 0.3111, 0.8032], ["O", 0.3223, 0.7828, 0.5635], ["O", 0.0339, 0.4228, 0.2871], ["Sr", 0.8264, 0.7134, 0.594], ["O", 0.6878, 0.4415, 0.127], ["Sr", 0.8114, 0.9461, 0.9112], ["O", 0.7135, 0.2056, 0.2381], ["O", 0.2017, 0.2382, 0.3269], ["Sc", 0.2425, 0.1636, 0.9793], ["Sr", 0.9578, 0.1911, 0.8028], ["Sr", 0.0666, 0.2663, 0.1644], ["O", 0.8022, 0.6271, 0.4036], ["Sr", 0.0068, 0.9974, 0.1212], ["Sr", 0.773, 0.9957, 0.5611], ["O", 0.2819, 0.8435, 0.324], ["Sr", 0.7764, 0.8104, 0.3141], ["O", 0.0244, 0.3769, 0.761], ["Sc", 0.1708, 0.391, 0.3608], ["O", 0.795, 0.5356, 0.8105], ["O", 0.7941, 0.4482, 0.559], ["Sc", 0.221, 0.1259, 0.7007], ["O", 0.5206, 0.4812, 0.855], ["O", 0.6029, 0.4567, 0.3542], ["Sr", 0.1259, 0.9017, 0.9116], ["O", 0.6288, 0.6392, 0.5699], ["O", 0.9367, 0.355, 0.041], ["O", 0.4594, 0.9785, 0.1656], ["O", 0.1272, 0.7276, 0.1569], ["O", 0.9569, 0.8355, 0.9791], ["O", 0.304, 0.0132, 0.6228], ["Sc", 0.6153, 0.8789, 0.7731], ["O", 0.1229, 0.3866, 0.5164], ["O", 0.7922, 0.3, 0.7559], ["O", 0.2859, 0.7906, 0.9359], ["Sr", 0.4617, 0.8592, 0.9957], ["O", 0.4011, 0.7341, 0.142], ["Sr", 0.3441, 0.3888, 0.1041], ["Sr", 0.2413, 0.6503, 0.3093], ["Sr", 0.3212, 0.8578, 0.7399], ["Sr", 0.0543, 0.176, 0.4577], ["O", 0.2711, 0.5509, 0.0126], ["Sc", 0.4332, 0.8483, 0.2609], ["Sr", 0.4327, 0.35, 0.391], ["O", 0.392, 0.218, 0.9682], ["Sc", 0.6933, 0.537, 0.4676], ["O", 0.977, 0.6022, 0.0123], ["Sc", 0.6976, 0.1731, 0.8014], ["O", 0.927, 0.0858, 0.9708], ["O", 0.8523, 0.1653, 0.4796], ["Sc", 0.878, 0.4485, 0.7082], ["Sr", 0.9203, 0.6821, 0.8471], ["O", 0.1878, 0.0719, 0.0988], ["Sr", 0.0453, 0.9446, 0.613], ["O", 0.7268, 0.9966, 0.3644], ["Sr", 0.9672, 0.5194, 0.4538], ["O", 0.1204, 0.823, 0.7376], ["O", 0.1874, 0.3057, 0.0203], ["O", 0.3002, 0.4629, 0.2981], ["O", 0.8004, 0.0593, 0.7497], ["Sr", 0.3618, 0.5956, 0.8493], ["O", 0.1464, 0.9893, 0.4419], ["O", 0.9056, 0.863, 0.5097], ["O", 0.5509, 0.2153, 0.4569], ["Sr", 0.1498, 0.662, 0.6229], ["Sr", 0.5344, 0.1319, 0.0482], ["Sc", 0.2907, 0.9157, 0.4764], ["O", 0.962, 0.5878, 0.6575], ["O", 0.5749, 0.2042, 0.7085], ["Sr", 0.5183, 0.7867, 0.5105], ["O", 0.6717, 0.2225, 0.9519], ["O", 0.6038, 0.9726, 0.9065], ["Sr", 0.0841, 0.4541, 0.9439]]}, "structure_after_r2scan": {"lattice_angstrom": [[12.216, 0.265, 0.189], [0.265, 12.388, -0.265], [0.189, -0.265, 12.361]], "sites_fractional": [["O", 0.4811, 0.7631, 0.815], ["Sc", 0.6439, 0.3242, 0.2407], ["Sr", 0.713, 0.3998, 0.9348], ["Sc", 0.9525, 0.7356, 0.1028], ["Sr", 0.2758, 0.0639, 0.268], ["O", 0.0922, 0.6615, 0.4236], ["Sr", 0.9065, 0.4889, 0.1459], ["Sc", 0.2301, 0.7197, 0.0613], ["Sc", 0.8348, 0.0725, 0.3196], ["Sr", 0.6517, 0.5988, 0.2366], ["O", 0.2273, 0.5322, 0.7296], ["O", 0.4225, 0.9704, 0.4116], ["Sr", 0.4829, 0.077, 0.5768], ["Sr", 0.8452, 0.2044, 0.0823], ["O", 0.1772, 0.1018, 0.8432], ["O", 0.548, 0.755, 0.3184], ["O", 0.0738, 0.164, 0.6435], ["O", 0.4978, 0.2831, 0.1984], ["Sr", 0.0417, 0.8424, 0.3659], ["O", 0.8983, 0.9219, 0.2527], ["Sr", 0.5588, 0.0814, 0.3101], ["Sc", 0.1695, 0.3985, 0.667], ["O", 0.584, 0.9103, 0.6322], ["O", 0.8191, 0.6781, 0.1762], ["O", 0.7435, 0.78, 0.7871], ["Sr", 0.7135, 0.2618, 0.5353], ["O", 0.2913, 0.2816, 0.6882], ["Sr", 0.6237, 0.6064, 0.7813], ["O", 0.967, 0.1415, 0.2424], ["Sr", 0.4594, 0.2938, 0.7914], ["O", 0.3095, 0.7811, 0.5526], ["O", 0.0347, 0.4218, 0.282], ["Sr", 0.8074, 0.7178, 0.6008], ["O", 0.7159, 0.4182, 0.1378], ["Sr", 0.806, 0.9519, 0.9147], ["O", 0.7221, 0.1778, 0.2399], ["O", 0.2177, 0.25, 0.3278], ["Sc", 0.2586, 0.1631, 0.9691], ["Sr", 0.9845, 0.21, 0.831], ["Sr", 0.0913, 0.2615, 0.1578], ["O", 0.773, 0.6213, 0.4094], ["Sr", 0.0284, 0.9866, 0.1301], ["Sr", 0.7513, 0.9951, 0.5649], ["O", 0.269, 0.8555, 0.3244], ["Sr", 0.7644, 0.8115, 0.3303], ["O", 0.0347, 0.3905, 0.7618], ["Sc", 0.1736, 0.4041, 0.3558], ["O", 0.7981, 0.5289, 0.8226], ["O", 0.7999, 0.4362, 0.5578], ["Sc", 0.219, 0.1401, 0.6935], ["O", 0.5201, 0.4648, 0.8707], ["O", 0.6101, 0.4365, 0.3661], ["Sr", 0.0938, 0.9289, 0.8939], ["O", 0.6117, 0.6234, 0.5919], ["O", 0.9623, 0.3398, 0.0219], ["O", 0.4553, 0.9789, 0.1704], ["O", 0.1024, 0.7645, 0.1666], ["O", 0.9445, 0.8311, 0.9798], ["O", 0.3056, 0.0135, 0.6272], ["Sc", 0.6014, 0.8641, 0.7837], ["O", 0.1272, 0.4117, 0.5125], ["O", 0.8106, 0.3022, 0.7575], ["O", 0.2548, 0.8073, 0.9331], ["Sr", 0.4316, 0.8732, 0.9988], ["O", 0.369, 0.7522, 0.1377], ["Sr", 0.3622, 0.4156, 0.1019], ["Sr", 0.2449, 0.6641, 0.3072], ["Sr", 0.3042, 0.8558, 0.7346], ["Sr", 0.0492, 0.1879, 0.4492], ["O", 0.2633, 0.5665, 0.0149], ["Sc", 0.4266, 0.8509, 0.2641], ["Sr", 0.4249, 0.3448, 0.3853], ["O", 0.4124, 0.1687, 0.9253], ["Sc", 0.6847, 0.5219, 0.4853], ["O", 0.9914, 0.6041, 0.0132], ["Sc", 0.731, 0.1715, 0.7867], ["O", 0.9488, 0.07, 0.9768], ["O", 0.86, 0.1326, 0.4707], ["Sc", 0.8838, 0.4456, 0.7068], ["Sr", 0.9202, 0.6767, 0.845], ["O", 0.2032, 0.0815, 0.0938], ["Sr", 0.0051, 0.9789, 0.6179], ["O", 0.7035, 0.9904, 0.3809], ["Sr", 0.9592, 0.5288, 0.449], ["O", 0.101, 0.8443, 0.72], ["O", 0.2242, 0.3143, 0.0185], ["O", 0.3034, 0.4744, 0.2918], ["O", 0.836, 0.048, 0.7455], ["Sr", 0.3599, 0.5968, 0.8505], ["O", 0.1313, 0.9998, 0.4503], ["O", 0.8853, 0.8577, 0.5083], ["O", 0.5403, 0.2133, 0.4547], ["Sr", 0.1372, 0.6711, 0.6122], ["Sr", 0.5501, 0.1208, 0.0383], ["Sc", 0.278, 0.9222, 0.4787], ["O", 0.9505, 0.5925, 0.6525], ["O", 0.6088, 0.1833, 0.688], ["Sr", 0.5076, 0.7719, 0.5141], ["O", 0.7002, 0.2008, 0.945], ["O", 0.599, 0.9568, 0.9185], ["Sr", 0.108, 0.4559, 0.9382]]}, "run_times": ["r²SCAN and HSE06 on the channel's crystal in our DFT code (8 atoms): 8 s on 16 vCPUs (Intel Xeon).", "melt and quench of the insulator on the channel with PET-MAD, 10 runs (279 atoms): 1,372 to 1,769 s each on 16 vCPUs (AMD EPYC).", "r²SCAN relaxation of the stack in our DFT code, 10 runs (375 atoms): 233 to 799 s each on 16 vCPUs (Intel Xeon).", "melt, quench and vibrations of the glass with PET-MAD, on its energy's gradient, 6 runs (101 atoms): 3,146 to 3,506 s each on 4 vCPUs (AMD EPYC).", "r²SCAN relaxation of the glass in our DFT code, 6 runs (101 atoms): 205 to 567 s each on 16 vCPUs (AMD EPYC, Intel Xeon).", "levels of the glass in our DFT code, once with HSE06 and twice with dielectric-dependent PBE0, 6 runs (101 atoms): 300 to 724 s each on 16 vCPUs (AMD EPYC, Intel Xeon)."]}